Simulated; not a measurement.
{"formula": "La2Tc2O7", "space_group": "Fd-3m", "property": "effective masses", "method": {"name": "r²SCAN without spin–orbit coupling or phonons, as the bare bands' conductivity masses, averaged over each edge's carriers at 300 K", "program": "The DFT code and BoltzTraP2 26.3.1", "known_error": "We have no test on magnets or on bands as narrow as its holes', whose masses depend strongly on the functional, and whose real carriers often hop as small polarons."}, "notes": ["The distance to the next band is the least at one k-point, among the states within 0.1 eV of the edge.", "The masses are averaged over magnetic domains.", "The moments are held in their order, which a real crystal may have lost at 300 K. Another order, even of nearly the same energy, can halve or double a heavy mass.", "The remaining notes are on the crystal's structure and ground state.", "r²SCAN can choose the wrong magnetic order, or give one to a crystal that really has none."], "caution": "Some of these results are doubtful; see the notes after them.", "structure": {"origin_choice": 2, "cell": {"a": 10.553}, "sites": [["La", "16c", 0, 0, 0], ["Tc", "16d", 0.5, 0.5, 0.5], ["O", "8a", 0.125, 0.125, 0.125], ["O", "48f", 0.4229, 0.125, 0.125]], "relaxed_in": "r²SCAN", "starting_structure": "a calculated one from the Alexandria database"}, "values": {"electron_mass_mₑ": 2.3, "electron_density_of_states_mass_mₑ": 3.1, "effective_density_of_conduction_states_at_300_K_per_cm3": 1.4e+20, "distance_to_the_next_conduction_band_of_its_spin_eV": 0.0, "hole_mass_mₑ": 4.0, "hole_density_of_states_mass_mₑ": 3.6, "effective_density_of_valence_states_at_300_K_per_cm3": 1.7e+20, "distance_to_the_next_valence_band_of_its_spin_eV": 0.0}, "ground_state": {"method": "r²SCAN", "program": "dft", "energy_above_hull_meV_per_atom": 0, "magnetic_order": "antiferromagnetic"}, "notes_on_the_results": {"notes": ["The gap of these bands, 1.43 eV, is well under HSE06's, 2.77, so their edges may be other states than the real ones, or have other shapes.", "The magnetic cell is twice as large as the crystal's primitive cell. That folds the bands, so the next band can be the same one, brought from another wavevector.", "The remaining notes are on the crystal's structure and ground state.", "In its magnetic order, a distortion shifts atoms by up to 0.03 Å, which is averaged out in the structure that is given.", "Without a U, the gap in r²SCAN of a compound with moments on an open d shell can be several times too narrow."]}, "run_times": {"this_property": ["r²SCAN single point with band energies, 9 runs (44 atoms, 64 k-points, spin-polarised): from 13 s (bands at 1 k-point) to 3.8 min (bands at 160 k-points) on 16 vCPUs (AMD EPYC), summing to 19 min.", "BoltzTraP2, band interpolation and Boltzmann transport (44 atoms, 24 bands, 294 irreducible k-points): 8 s on 4 vCPUs (AMD EPYC).", "Together these used 5.1 vCPU-hours."]}}